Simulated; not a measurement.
{"formula": "Hf2InC", "space_group": "R3m", "property": "optical response and colour of a metal", "method": {"name": "r²SCAN", "program": "dft", "known_error": "In our tests on 21 metals, its reflectance near 633 nm missed the measured one by 4 percentage points in the median, but by 19 to 28 in copper, TiN and AuAl₂, and in an earlier test by 38 in VN."}, "notes": ["The spectrum is that of independent particles, without local fields or spin–orbit coupling. The free electrons' damping isn't calculated, but taken as 0.1 eV. The transitions between bands are smeared by 0.1 eV, and their lifetimes, which would smooth peaks and dips, are left out.", "A reflectance is a flat surface's at normal incidence, and the colour is that of its mirror reflection in daylight. They and ε are means over polarisations. The film is free-standing and has that mean ε, and the sunlight is AM1.5G. The sphere is far smaller than the wavelength, and a value for a range is a mean over photon energy.", "The lowest plasmon is taken as the first energy at which ε₁ rises through zero with an ε₂ under 2, or under 5 if that zero is sharp. The strongest peak of energy loss can lie far higher. Over 8 eV ε₁ often grazes zero, so the plasmon can be many eV wide, and another zero could have counted. Its energy hasn't been tested against measurement."], "caution": "The crystal's structure or ground state is in some doubt; see the notes after the results.", "values": {"unscreened_plasma_energy_of_free_electrons_eV": 4.0, "least_unscreened_plasma_energy_over_polarisations_eV": 1.43, "polarisation_of_plasmon_and_onset": "across c", "lowest_plasmon_eV": 15.59, "interband_onset_eV": null, "reflectance_percent": {"450 nm": 43, "550 nm": 43, "633 nm": 47, "650 nm": 47}, "permittivity_at_633_nm": {"ε1": 4.5, "ε2": 15}, "interband_ε2": {"0.5 eV": 37, "0.75 eV": 29, "1 eV": 29, "1.25 eV": 20, "1.5 eV": 15, "2 eV": 14, "3 eV": 14, "5 eV": 9.2}, "colour_CIELAB": {"L*": 72, "a*": 2, "b*": 1, "C*": 2}, "sunlight_absorbed_by_an_opaque_piece_percent": 48, "daylight_through_a_10_nm_film_percent": 30, "width_of_hyperbolic_range_eV": 0.09, "absorption_of_a_small_sphere_in_water_um2_per_um3": {"400 to 700 nm": 14, "700 to 1350 nm": 6.5}, "mean_interband_ε2_from_800_to_2500_nm": 25}, "structure": {"cell": {"a": 3.306, "c": 22.325}, "sites": [["Hf", "3a", 0, 0, 0], ["Hf", "3a", 0, 0, 0.2238], ["In", "3a", 0, 0, 0.4455], ["C", "3a", 0, 0, 0.6133]], "relaxed_in": "r²SCAN", "starting_structure": "a calculated one from the Alexandria database"}, "ground_state": {"method": "r²SCAN", "program": "dft", "energy_above_hull_meV_per_atom": 29, "magnetic_order": "none"}, "notes_on_the_results": {"notes": ["The free electrons' plasma energy is 4.00 eV (4.8 across c and 1.4 along c). The plasmon is given for light polarised across c, where the crystal conducts best. That polarisation's ε₁ first rises through zero at 1.66 eV, but with an ε₂ of 13 that is too damped to count as a plasmon. The lowest zero that is sharp, or has little loss, is the plasmon at 15.59 eV.", "Up to 8 eV, the mean ε₂ of the transitions between bands has a local peak of 36 at 0.5 eV. For light polarised across c, the ε₂ of the transitions between bands is already over 1 at 0.3 eV, the lowest energy that is looked at, so no onset is given. A clear window, in which it stays under 1 just above the plasmon, is looked for only where the plasmon lies under 5 eV.", "The absorption of a small sphere of it in water has no strong, clear peak between 0.5 and 5 eV, but rises to 53 μm² per μm³ by 5 eV. The sphere's plasmon needs ε₁ near −3.5 and a small ε₂.", "From 0.3 eV, the lowest energy that is looked at, to 0.39 eV the crystal is hyperbolic: ε₁ is negative for one polarisation and positive for another, and in both larger in size than ε₂. The loss matters least at 0.30 eV, where ε is −159 + 96i across c and 23 + 13i along c. Its upper end is set by the negative ε₁, and just beyond it ε is −76 + 79i across c.", "The remaining notes are on the crystal's structure and ground state.", "The crystal lies 29 meV per atom above another structure of this formula, one from the Materials Project in space group P6_3/mmc."]}, "run_times": {"this_property": ["r²SCAN single point with independent-particle optics (4 atoms, 1,024 k-points, 67 bands, k·p interpolation between the k-points): 65 s on 4 vCPUs (Intel Xeon)."]}}